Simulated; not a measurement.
{"fragment": "Al", "formula": "Al", "face": "Ru(10-15)", "about": "Part of a network of reactions for the thermal atomic layer deposition of Ru on itself. The slab was cut from the crystal at rev-vdW-DF2's lattice (a = 2.711, c = 4.276 Å), and is 7.2 Å thick, with its lowest 50% of atoms held. It has narrow (0001) terraces, between steps of both close-packed sorts. In rev-vdW-DF2's tests of this slab with Cl, CO and an adatom, a finer k-mesh than the energies' moved an energy of adsorption by up to 0.01 eV (0.6%), a wider cell (where the site was the same) by 0.01 eV (0.6%), and more held layers by 0.13 eV (7.0%), where the percentages are of those energies' mean size.", "method": "Plane-wave PAW DFT. rev-vdW-DF2 made the structures and vibrations, from starts that learned potentials proposed, and r²SCAN+rVV10, optB88-vdW and RPBE are single points on those structures. optB88-vdW is close kin to rev-vdW-DF2, so their agreement shows little, and RPBE has no dispersion, so it binds large fragments too weakly. A star marks what is adsorbed. Each fragment is alone in its cell on a clean face, where a film that grows is crowded and rough. Energies are electronic, with no zero-point energy unless they say so. The slab is Ru80, with its lowest 40 atoms held, in a cell of 1.35 nm² by 20 Å, with a dipole correction. Its k-mesh is 2×2 shifted for structures and 3×3 for energies, which are extrapolated from a Gaussian smearing of 0.2 eV. Each energy had a search for lower electronic states. rev-vdW-DF2's also tested for a magnet, and the other methods have spin only where it found one. Free molecules and solids were relaxed in rev-vdW-DF2 too, in cells and meshes of their own, and each method has one cutoff for them and the slab. Atoms count as bonded within 1.22 times the sum of their covalent radii plus 0.1 Å, and hollows of different stacking aren't told apart. Wavenumbers are with the slab held still, so by the reduced mass the stretch of a bond to one of its atoms is too low, by up to about half where that atom is much the lighter.", "search": "The learned potential PET-MAD relaxed 32 starts, which were made by docking it at random sites. Another learned potential relaxed 48 more starts. DFT relaxed 2 of the proposed structures.", "known_errors": ["Against 9 binding energies of H, O and small molecules on Ru, Rh and Ir, derived from measurements, the mean absolute error was 0.33 eV (29% of the mean size) in rev-vdW-DF2, 0.49 (43%) in r²SCAN+rVV10, 0.33 (29%) in optB88-vdW and 0.29 (25%) in RPBE. In rev-vdW-DF2, all of them were too strong. RPBE's error is mostly that of NH₃ and two alkanes, which it binds too weakly or not at all. In rev-vdW-DF2, 7 differences between them of over 0.2 eV (0.61 on average) were 25% off, and 100% had the right sign. So rev-vdW-DF2 missed our pass mark (0.2 eV and 25%, with differences under 50% off and 85% right in sign). Trends between faces are barely tested. No measured case had a halogen, a precursor or a large ligand, or was on Mo or a compound.", "A random 75 early fragments were searched again, about three times as hard and from another seed. In rev-vdW-DF2 that found a state over 0.1 eV lower (3% of a mean formation energy) in 6 of them, by at most 0.8 eV. The larger ones among them had had about 50 to 65 starts on PET-MAD, where later ones have 112."], "formation_energy_eV": {"reaction": "Al(solid) → Al*", "rev-vdW-DF2": -1.88, "r²SCAN+rVV10": -1.97, "optB88-vdW": -1.89, "RPBE": -1.61, "range": "0.36 eV, 20% of their mean size (0.09 eV without RPBE)", "signs": "agree"}, "in_rev-vdW-DF2": {"bonded": "Al to 5 Ru", "bonds_to_the_slab_Å": {"Al1–Ru(s)": [2.54, 2.54, 2.64, 2.64, 2.68]}, "bader_charge_e": 1.12, "work_function_eV": {"clean": 4.87, "with_it": 4.82}, "d_band_centre_of_the_bonded_atoms_when_clean_eV": -1.45, "largest_move_of_a_slab_atom_Å": 0.07, "wavenumbers_cm-1": "189 206 274", "poses_and_their_eV_above_it_on_the_structures_mesh": [["Al to 5 Ru", 0.0], ["Al to 5 Ru", 0.34]], "structure_Å": "Al1 0.00 0.00 0.58; Ru(s) 0.04 -1.40 -1.53; Ru(s) -0.27 1.38 -1.53; Ru(s) -2.35 -0.25 -0.69; Ru(s) 2.29 -1.12 -0.11; Ru(s) 1.99 1.58 -0.11"}, "run_times": ["a search for a fragment's poses with the learned potential PET-MAD (81 atoms): 102 s on 16 vCPUs (Intel Xeon).", "relaxations with a learned potential, and not DFT (81 atoms): 4 s on one shared H100.", "rev-vdW-DF2 relaxation of a slab, 3 runs (80 to 81 atoms): 45 to 132 s each on 16 vCPUs (AMD EPYC, Intel Xeon).", "rev-vdW-DF2 single point on a slab, with a search for lower electronic states, 3 runs (80 to 81 atoms): 34 to 528 s each on 16 vCPUs (AMD EPYC).", "r²SCAN+rVV10 single point on a slab, with a search for lower electronic states, 2 runs (80 to 81 atoms): 133 to 370 s each on 16 vCPUs (AMD EPYC, Intel Xeon).", "optB88-vdW single point on a slab, with a search for lower electronic states, 2 runs (80 to 81 atoms): 45 to 72 s each on 16 vCPUs (AMD EPYC).", "RPBE single point on a slab, with a search for lower electronic states, 2 runs (80 to 81 atoms): 31 to 140 s each on 16 vCPUs (AMD EPYC, Intel Xeon).", "rev-vdW-DF2 force constants of an adsorbate by finite differences in the DFT code (81 atoms): 157 s on 16 vCPUs (Intel Xeon)."]}